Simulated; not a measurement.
{"formula": "K2CoF4", "space_group": "C2/m", "property": "relaxed structure and formation energy", "method": {"name": "r²SCAN+U (U = 2.3 eV on Co)", "program": "dft", "known_error": "On oxides and halides with a U in our tests, it missed measured formation enthalpies by 0.03 eV per atom and volumes by 1% on average. Its competing phases and elements may have used one too. Put on one zero, their energies agreed within 0.13 meV per atom in nine of ten, but about one magnetic run in fifty ended in another state."}, "notes": ["A learned potential took the relaxation's first steps, and DFT finished it. No distortion of lower symmetry was looked for, except any that an order of spins or orbitals brings, so the crystal may be unstable against one.", "The hull is built from a list of measured and predicted phases of these elements, in the same method. Most of those were relaxed by a learned potential and then loosely by DFT, which in a few left the potential's cell as it was.", "The energies of the metals with a U, and of O₂, F₂ and Cl₂, each have a shift that is fitted to measured formation enthalpies.", "In our tests on fluorides of Cr and Co, the method favoured the metal's higher valence by about 0.2 eV per metal atom, which bears on the energy above the hull.", "A label such as F1 counts that element's sites, in the structure's order.", "The formation energy is relative to bcc K, Co's fitted energy and F₂'s fitted energy.", "Our list of phases has no other structure of this formula, so none was compared.", "Its gap is called direct or indirect in the zone of the magnetic cell, which is twice as large as the crystal's primitive cell and folds its bands.", "In our tests on five chlorides and bromides, the gap in r²SCAN with a U was up to 1.5 eV too narrow. We have tested no fluoride, whose gap may be several eV too narrow.", "r²SCAN+U can choose the wrong magnetic order, or give one to a crystal that really has none.", "With a U, an order of the d orbitals can distort a crystal far more than it really does."], "caution": "Some of these results are doubtful; see the notes after them.", "structure": {"cell": {"a": 5.738, "b": 5.749, "c": 7.132, "beta": 113.69}, "sites": [["K", "4i", 0.3528, 0, 0.7103], ["Co", "2a", 0, 0, 0], ["F", "4e", 0.25, 0.25, 0], ["F", "4i", 0.1527, 0, 0.3111]], "relaxed_in": "r²SCAN+U (U = 2.3 eV on Co)", "before_relaxation": {"source": "a calculated one from the Materials Project", "space_group": "I4/mmm", "cell": {"a": 4.125, "c": 13.218}, "sites": [["K", "4e", 0, 0, 0.3552], ["Co", "2a", 0, 0, 0], ["F", "4c", 0, 0.5, 0], ["F", "4e", 0, 0, 0.1542]]}}, "values": {"formation_energy_eV_per_atom": -2.774, "energy_above_hull_meV_per_atom": 0, "band_gap_eV": 3.88, "gap_is_direct": true, "least_direct_gap_eV": 3.88, "density_g_per_cm3": 3.29, "volume_Å3_per_atom": 15.39, "magnetic_order": "antiferromagnetic", "kind_of_order_is_decided_in_this_method": true, "net_moment_μB_per_formula_unit": 0.0, "dimensions_of_bonding": 3, "is_polar": false, "nearest_neighbours_Å": {"Co–F": 2.03, "K–F": 2.61}, "neighbours": {"K": "9 F at 2.61 to 2.90 Å", "Co": "6 F at 2.03 Å [CoF₆ octahedron]", "F1": "2 Co at 2.03 Å (180° apart) and 4 K (2 at 2.77 and 2 at 2.78 Å)", "F2": "1 Co at 2.03 Å and 5 K at 2.61 to 2.90 Å"}, "shortest_distances_of_other_pairs_Å": {"K–Co": 3.42, "K–K": 3.78}, "lowest_mixture_of_other_formulas": [{"formula": "K3Co2F7", "space_group": "I4/mmm", "share_of_atoms": 0.857, "formation_energy_eV_per_atom": -2.742, "structure_is_from": "the Materials Project"}, {"formula": "KF", "space_group": "Fm-3m", "share_of_atoms": 0.143, "formation_energy_eV_per_atom": -2.939, "structure_is_from": "the Materials Project"}], "energy_above_that_mixture_meV_per_atom": -4}, "measured": ["The measured magnetic order is antiferromagnetic, by magnetic measurements, at low temperature (Breed et al., Physica, 1969).", "The measured Néel temperature is 107 K, by magnetic measurements (Breed et al., Physica, 1969).", "A real order can be non-collinear, or repeat over a longer distance than any of the few arrangements that are calculated.", "Measured on K2CoF4 (I4/mmm): density 3.22 g/cm³."], "notes_on_the_results": {"notes": ["The crystal's structure is within 0.1 Å of space group I4/mmm.", "The crystal's relaxation began in space group I4/mmm with 7 atoms in the primitive cell, and didn't keep that symmetry.", "Through its 6 F, Co shares corners with 4 Co (Co–F–Co 180°). That count leaves out K.", "Occupations of the d shells' natural orbitals, out of 1 for each spin, with U = 2.3 eV on Co: Co, majority 1.00 × 4, 0.99 and minority 1.00 × 2, 0.10, 0.09, 0.03.", "The electrons with a U may settle in several states, and this is the lowest that a search found in this cell. The orbitals with a U have less symmetry than the starting structure, and the atoms were free to follow."]}, "run_times": {"relaxation_and_ground_state": ["r²SCAN+U single point, 3 runs (7 atoms, 100 k-points, spin-polarised): 11 to 13 s each on 4 vCPUs (AMD EPYC), summing to 36 s.", "r²SCAN+U search for the lowest filling of the orbitals, 3 runs (spin-polarised, light settings): from 11 s (14 atoms, 15 k-points) to 75 s (7 atoms, 32 k-points) on 4 vCPUs (AMD EPYC), summing to 2.1 min.", "r²SCAN+U single point, 19 runs: from 4 s (7 atoms, 96 k-points, light settings) to 16 s (7 atoms, 96 k-points, spin-polarised) on 4 vCPUs (AMD EPYC), summing to 3.4 min.", "r²SCAN+U single point (28 atoms, 32 k-points, spin-polarised, light settings): 9 s on 16 vCPUs (AMD EPYC).", "r²SCAN+U relaxation (7 atoms, 100 k-points, spin-polarised, 5 steps): 17 s on 4 vCPUs (AMD EPYC).", "r²SCAN+U relaxation, 4 runs (spin-polarised): from 7 s (7 atoms, 96 k-points, 4 steps) to 17 s (14 atoms, 192 k-points, 4 steps) on 16 vCPUs (AMD EPYC), summing to 48 s.", "r²SCAN+U single point with band energies, 2 runs (14 atoms, 192 k-points, spin-polarised): 15 s (bands at 10 k-points) and 20 s (bands at 79 k-points) on 16 vCPUs (AMD EPYC).", "Together these used 50 vCPU-minutes."]}}